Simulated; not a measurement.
{"series": "one dangling bond's passivants (at H187, a dangling bond on C, backed by three Si) in a stack of SiO₂ on the polar faces of 4H-SiC, by the passivant", "what_changes": "the passivant", "about": "These values are gathered from the members' own records, and the series may have further members that aren't given here. A pair of members is compared in the methods that have both. The methods disagree on it if two put it in opposite orders, each by more than any stated margin, and it's otherwise too close to tell if one is within that margin. Signs are counted likewise. A percentage is null where the mean size is within the margin. Agreement between methods doesn't show that they're right.", "quantities": [{"quantity": "the energy that passivation takes up, in eV, with atoms exchanged with their elements and the Fermi level at mid-gap in 4H-SiC", "methods_and_checks": ["Plane-wave PAW DFT, with waves that fade out about a cutoff of 510 eV and end at 561, the one k-point (¼, ¼, ¼) and 0.01 eV of Gaussian smearing. The meta-GGA r²SCAN and the screened hybrid HSE06 each relaxed all the atoms, at a fixed lattice. The learned potential PET-MAD proposed the forms. Each defect is in its lowest held charge, and a group such as OH is whole unless a note says otherwise. A layer's band edges are calculated apart, in the same functional on a k-mesh, and lined up by the potential at its inner atoms. They are the bulk material's, and lack a thin layer's confinement, though a monolayer's are those of the lone sheet. A crystal's have r²SCAN's shift from spin–orbit coupling, which nothing else has, and a glass's lie in the tails of its bands. Against 10 measured activation energies of H₂'s reaction with dangling bonds and of the H's loss, with zero-point terms, HSE06 was 0.35 eV off on average (16% of their size). That missed our marks, but beat predicting no change between like cases. The others' mean misses were: HISS 0.36 eV (17%), r²SCAN 0.39 eV (18%). At the Si and Ge of a channel, its barriers counted from H₂ in the gas were on average 0.33 eV too low (21%), and its energies to free an H atom 0.48 eV too high (18%). Some of the measured barriers count from H₂ dissolved in the oxide, which could move that first error by 0.1 eV (6%) either way. Those are all in Si, SiGe, SiC or SiO₂, and no other material's, passivant's or step's energy was checked. r²SCAN's anharmonic X–H stretches were on average 2.6% from 12 measured ones, some of them on free surfaces. That failed our check, as it did no better between like cases than predicting no change. Against 10 measured levels of dangling bonds at Si and SiC under SiO₂, HSE06 was 0.58 eV off on average (28% of the gap). That failed our check, as it did no better between like cases than predicting no change. On Si its +1/0 levels were on average 0.31 eV too low (28%), and its 0/−1 levels 0.13 eV too high (12%). On SiC those of a C adatom over a second-layer C, which may not be the measured centre, were 2.01 eV too high (62%). On the hollow site, which was tried afterwards, its +1/0 level was 0.43 eV too low (13%), and its 0/−1 level 0.92 eV too high (28%). Against 46 measured levels of main-group defects in bulk crystals, placed in the middle of such stacks' channels, HSE06 gave a value for 43, and was 0.13 eV off on average (7% of the gap). That missed our marks, but beat predicting no change between like cases. Against 24 measured levels of transition metals placed likewise, HSE06 was 0.18 eV off on average (13% of the gap). That passed our check. Against 9 measured levels in insulators, which are less surely assigned, HSE06 gave a value for 7, and was 0.54 eV off on average (8% of the insulator's calculated gap), mostly too low. That missed our marks, but beat predicting no change between like cases. Against 36 measured valence offsets at insulators, HSE06 was 0.73 eV off on average (36% of their size), mostly too low. That missed our marks, but beat predicting no change between like cases. HSE06's isotropic hyperfine couplings were a median of 22% from 9 measured ones. That missed our marks, but beat predicting no change between like cases. For SiO₂ on the polar faces of 4H-SiC, the HSE06 barrier for holes from 4H-SiC into amorphous SiO₂, at its (0001) face, is 0.64 eV (23%) under the median of 4 laboratories' measurements, which span 1.1 eV. For SiO₂ on the polar faces of 4H-SiC, the HSE06 barrier for electrons from the valence edge of 4H-SiC into amorphous SiO₂, at its (0001) face, is 0.72 eV (12%) under one laboratory's measurement."]}, {"quantity": "the level +2/+1 with the passivant, in eV over the valence edge of 4H-SiC", "methods_and_checks": ["Plane-wave PAW DFT, with waves that fade out about a cutoff of 510 eV and end at 561, the one k-point (¼, ¼, ¼) and 0.01 eV of Gaussian smearing. The meta-GGA r²SCAN and the screened hybrid HSE06 each relaxed all the atoms, at a fixed lattice. The learned potential PET-MAD proposed the forms. Each defect is in its lowest held charge, and a group such as OH is whole unless a note says otherwise. A layer's band edges are calculated apart, in the same functional on a k-mesh, and lined up by the potential at its inner atoms. They are the bulk material's, and lack a thin layer's confinement, though a monolayer's are those of the lone sheet. A crystal's have r²SCAN's shift from spin–orbit coupling, which nothing else has, and a glass's lie in the tails of its bands. Against 10 measured activation energies of H₂'s reaction with dangling bonds and of the H's loss, with zero-point terms, HSE06 was 0.35 eV off on average (16% of their size). That missed our marks, but beat predicting no change between like cases. The others' mean misses were: HISS 0.36 eV (17%), r²SCAN 0.39 eV (18%). At the Si and Ge of a channel, its barriers counted from H₂ in the gas were on average 0.33 eV too low (21%), and its energies to free an H atom 0.48 eV too high (18%). Some of the measured barriers count from H₂ dissolved in the oxide, which could move that first error by 0.1 eV (6%) either way. Those are all in Si, SiGe, SiC or SiO₂, and no other material's, passivant's or step's energy was checked. r²SCAN's anharmonic X–H stretches were on average 2.6% from 12 measured ones, some of them on free surfaces. That failed our check, as it did no better between like cases than predicting no change. Against 10 measured levels of dangling bonds at Si and SiC under SiO₂, HSE06 was 0.58 eV off on average (28% of the gap). That failed our check, as it did no better between like cases than predicting no change. On Si its +1/0 levels were on average 0.31 eV too low (28%), and its 0/−1 levels 0.13 eV too high (12%). On SiC those of a C adatom over a second-layer C, which may not be the measured centre, were 2.01 eV too high (62%). On the hollow site, which was tried afterwards, its +1/0 level was 0.43 eV too low (13%), and its 0/−1 level 0.92 eV too high (28%). Against 46 measured levels of main-group defects in bulk crystals, placed in the middle of such stacks' channels, HSE06 gave a value for 43, and was 0.13 eV off on average (7% of the gap). That missed our marks, but beat predicting no change between like cases. Against 24 measured levels of transition metals placed likewise, HSE06 was 0.18 eV off on average (13% of the gap). That passed our check. Against 9 measured levels in insulators, which are less surely assigned, HSE06 gave a value for 7, and was 0.54 eV off on average (8% of the insulator's calculated gap), mostly too low. That missed our marks, but beat predicting no change between like cases. Against 36 measured valence offsets at insulators, HSE06 was 0.73 eV off on average (36% of their size), mostly too low. That missed our marks, but beat predicting no change between like cases. HSE06's isotropic hyperfine couplings were a median of 22% from 9 measured ones. That missed our marks, but beat predicting no change between like cases. For SiO₂ on the polar faces of 4H-SiC, the HSE06 barrier for holes from 4H-SiC into amorphous SiO₂, at its (0001) face, is 0.64 eV (23%) under the median of 4 laboratories' measurements, which span 1.1 eV. For SiO₂ on the polar faces of 4H-SiC, the HSE06 barrier for electrons from the valence edge of 4H-SiC into amorphous SiO₂, at its (0001) face, is 0.72 eV (12%) under one laboratory's measurement."]}, {"quantity": "the level +1/0 with the passivant, in eV over the valence edge of 4H-SiC", "methods_and_checks": ["Plane-wave PAW DFT, with waves that fade out about a cutoff of 510 eV and end at 561, the one k-point (¼, ¼, ¼) and 0.01 eV of Gaussian smearing. The meta-GGA r²SCAN and the screened hybrid HSE06 each relaxed all the atoms, at a fixed lattice. The learned potential PET-MAD proposed the forms. Each defect is in its lowest held charge, and a group such as OH is whole unless a note says otherwise. A layer's band edges are calculated apart, in the same functional on a k-mesh, and lined up by the potential at its inner atoms. They are the bulk material's, and lack a thin layer's confinement, though a monolayer's are those of the lone sheet. A crystal's have r²SCAN's shift from spin–orbit coupling, which nothing else has, and a glass's lie in the tails of its bands. Against 10 measured activation energies of H₂'s reaction with dangling bonds and of the H's loss, with zero-point terms, HSE06 was 0.35 eV off on average (16% of their size). That missed our marks, but beat predicting no change between like cases. The others' mean misses were: HISS 0.36 eV (17%), r²SCAN 0.39 eV (18%). At the Si and Ge of a channel, its barriers counted from H₂ in the gas were on average 0.33 eV too low (21%), and its energies to free an H atom 0.48 eV too high (18%). Some of the measured barriers count from H₂ dissolved in the oxide, which could move that first error by 0.1 eV (6%) either way. Those are all in Si, SiGe, SiC or SiO₂, and no other material's, passivant's or step's energy was checked. r²SCAN's anharmonic X–H stretches were on average 2.6% from 12 measured ones, some of them on free surfaces. That failed our check, as it did no better between like cases than predicting no change. Against 10 measured levels of dangling bonds at Si and SiC under SiO₂, HSE06 was 0.58 eV off on average (28% of the gap). That failed our check, as it did no better between like cases than predicting no change. On Si its +1/0 levels were on average 0.31 eV too low (28%), and its 0/−1 levels 0.13 eV too high (12%). On SiC those of a C adatom over a second-layer C, which may not be the measured centre, were 2.01 eV too high (62%). On the hollow site, which was tried afterwards, its +1/0 level was 0.43 eV too low (13%), and its 0/−1 level 0.92 eV too high (28%). Against 46 measured levels of main-group defects in bulk crystals, placed in the middle of such stacks' channels, HSE06 gave a value for 43, and was 0.13 eV off on average (7% of the gap). That missed our marks, but beat predicting no change between like cases. Against 24 measured levels of transition metals placed likewise, HSE06 was 0.18 eV off on average (13% of the gap). That passed our check. Against 9 measured levels in insulators, which are less surely assigned, HSE06 gave a value for 7, and was 0.54 eV off on average (8% of the insulator's calculated gap), mostly too low. That missed our marks, but beat predicting no change between like cases. Against 36 measured valence offsets at insulators, HSE06 was 0.73 eV off on average (36% of their size), mostly too low. That missed our marks, but beat predicting no change between like cases. HSE06's isotropic hyperfine couplings were a median of 22% from 9 measured ones. That missed our marks, but beat predicting no change between like cases. For SiO₂ on the polar faces of 4H-SiC, the HSE06 barrier for holes from 4H-SiC into amorphous SiO₂, at its (0001) face, is 0.64 eV (23%) under the median of 4 laboratories' measurements, which span 1.1 eV. For SiO₂ on the polar faces of 4H-SiC, the HSE06 barrier for electrons from the valence edge of 4H-SiC into amorphous SiO₂, at its (0001) face, is 0.72 eV (12%) under one laboratory's measurement."]}, {"quantity": "the level 0/−1 with the passivant, in eV over the valence edge of 4H-SiC", "methods_and_checks": ["Plane-wave PAW DFT, with waves that fade out about a cutoff of 510 eV and end at 561, the one k-point (¼, ¼, ¼) and 0.01 eV of Gaussian smearing. The meta-GGA r²SCAN and the screened hybrid HSE06 each relaxed all the atoms, at a fixed lattice. The learned potential PET-MAD proposed the forms. Each defect is in its lowest held charge, and a group such as OH is whole unless a note says otherwise. A layer's band edges are calculated apart, in the same functional on a k-mesh, and lined up by the potential at its inner atoms. They are the bulk material's, and lack a thin layer's confinement, though a monolayer's are those of the lone sheet. A crystal's have r²SCAN's shift from spin–orbit coupling, which nothing else has, and a glass's lie in the tails of its bands. Against 10 measured activation energies of H₂'s reaction with dangling bonds and of the H's loss, with zero-point terms, HSE06 was 0.35 eV off on average (16% of their size). That missed our marks, but beat predicting no change between like cases. The others' mean misses were: HISS 0.36 eV (17%), r²SCAN 0.39 eV (18%). At the Si and Ge of a channel, its barriers counted from H₂ in the gas were on average 0.33 eV too low (21%), and its energies to free an H atom 0.48 eV too high (18%). Some of the measured barriers count from H₂ dissolved in the oxide, which could move that first error by 0.1 eV (6%) either way. Those are all in Si, SiGe, SiC or SiO₂, and no other material's, passivant's or step's energy was checked. r²SCAN's anharmonic X–H stretches were on average 2.6% from 12 measured ones, some of them on free surfaces. That failed our check, as it did no better between like cases than predicting no change. Against 10 measured levels of dangling bonds at Si and SiC under SiO₂, HSE06 was 0.58 eV off on average (28% of the gap). That failed our check, as it did no better between like cases than predicting no change. On Si its +1/0 levels were on average 0.31 eV too low (28%), and its 0/−1 levels 0.13 eV too high (12%). On SiC those of a C adatom over a second-layer C, which may not be the measured centre, were 2.01 eV too high (62%). On the hollow site, which was tried afterwards, its +1/0 level was 0.43 eV too low (13%), and its 0/−1 level 0.92 eV too high (28%). Against 46 measured levels of main-group defects in bulk crystals, placed in the middle of such stacks' channels, HSE06 gave a value for 43, and was 0.13 eV off on average (7% of the gap). That missed our marks, but beat predicting no change between like cases. Against 24 measured levels of transition metals placed likewise, HSE06 was 0.18 eV off on average (13% of the gap). That passed our check. Against 9 measured levels in insulators, which are less surely assigned, HSE06 gave a value for 7, and was 0.54 eV off on average (8% of the insulator's calculated gap), mostly too low. That missed our marks, but beat predicting no change between like cases. Against 36 measured valence offsets at insulators, HSE06 was 0.73 eV off on average (36% of their size), mostly too low. That missed our marks, but beat predicting no change between like cases. HSE06's isotropic hyperfine couplings were a median of 22% from 9 measured ones. That missed our marks, but beat predicting no change between like cases. For SiO₂ on the polar faces of 4H-SiC, the HSE06 barrier for holes from 4H-SiC into amorphous SiO₂, at its (0001) face, is 0.64 eV (23%) under the median of 4 laboratories' measurements, which span 1.1 eV. For SiO₂ on the polar faces of 4H-SiC, the HSE06 barrier for electrons from the valence edge of 4H-SiC into amorphous SiO₂, at its (0001) face, is 0.72 eV (12%) under one laboratory's measurement."], "members": [{"member": "Al in place of the C", "note": "With the passivant: In HSE06 these atoms have left their sites in the clean stack, by up to 3.8 Å: in charge +4, +3, +2 and +1, Al283. The energies and levels of such a charge include that rearrangement. With the passivant: In HSE06's charge +4, +3, +2 and +1 the substitute has changed its bonds, so that the defect left the site at which it was made. Such a charge's energies and levels include that rearrangement.", "HSE06": 2.67, "HISS": 3.04, "TASK": 2.57, "r²SCAN": 2.2}, {"member": "B in place of the C", "HSE06": 2.31, "HISS": 2.69, "TASK": 2.0, "r²SCAN": 1.8}, {"member": "O", "note": "The stack was built round an H atom at this site, so a larger passivant may have less room than one that was there as the insulator grew. In HSE06 the passivant isn't only a cap, as it also bonds to other atoms: in charge −1, Si206. Such a charge's energies aren't those of one bond.", "HSE06": 1.87, "HISS": 2.18, "TASK": 1.72, "r²SCAN": 1.54}, {"member": "S", "note": "The stack was built round an H atom at this site, so a larger passivant may have less room than one that was there as the insulator grew.", "HSE06": 2.11, "HISS": 2.53, "TASK": 1.73, "r²SCAN": 1.74}], "agreement": {"margin": 0.05, "HISS against HSE06": {"on_each_member's_sign": {"agree": 4, "disagree": 0}, "on_each_pair's_order": {"agree": 6, "disagree": 0}, "mean_difference": 0.37, "mean_absolute_difference_as_percent_of_the_mean_size": 16.5, "mean_absolute_difference_in_changes_between_members_as_percent_of_their_mean_size": 13.1}, "TASK against HSE06": {"on_each_member's_sign": {"agree": 4, "disagree": 0}, "on_each_pair's_order": {"agree": 5, "disagree": 0, "too_close_to_tell": 1}, "mean_difference": -0.235, "mean_absolute_difference_as_percent_of_the_mean_size": 10.5, "mean_absolute_difference_in_changes_between_members_as_percent_of_their_mean_size": 38.5}, "r²SCAN against HSE06": {"on_each_member's_sign": {"agree": 4, "disagree": 0}, "on_each_pair's_order": {"agree": 6, "disagree": 0}, "mean_difference": -0.42, "mean_absolute_difference_as_percent_of_the_mean_size": 18.7, "mean_absolute_difference_in_changes_between_members_as_percent_of_their_mean_size": 24.6}}}, {"quantity": "the level −1/−2 with the passivant, in eV over the valence edge of 4H-SiC", "methods_and_checks": ["Plane-wave PAW DFT, with waves that fade out about a cutoff of 510 eV and end at 561, the one k-point (¼, ¼, ¼) and 0.01 eV of Gaussian smearing. The meta-GGA r²SCAN and the screened hybrid HSE06 each relaxed all the atoms, at a fixed lattice. The learned potential PET-MAD proposed the forms. Each defect is in its lowest held charge, and a group such as OH is whole unless a note says otherwise. A layer's band edges are calculated apart, in the same functional on a k-mesh, and lined up by the potential at its inner atoms. They are the bulk material's, and lack a thin layer's confinement, though a monolayer's are those of the lone sheet. A crystal's have r²SCAN's shift from spin–orbit coupling, which nothing else has, and a glass's lie in the tails of its bands. Against 10 measured activation energies of H₂'s reaction with dangling bonds and of the H's loss, with zero-point terms, HSE06 was 0.35 eV off on average (16% of their size). That missed our marks, but beat predicting no change between like cases. The others' mean misses were: HISS 0.36 eV (17%), r²SCAN 0.39 eV (18%). At the Si and Ge of a channel, its barriers counted from H₂ in the gas were on average 0.33 eV too low (21%), and its energies to free an H atom 0.48 eV too high (18%). Some of the measured barriers count from H₂ dissolved in the oxide, which could move that first error by 0.1 eV (6%) either way. Those are all in Si, SiGe, SiC or SiO₂, and no other material's, passivant's or step's energy was checked. r²SCAN's anharmonic X–H stretches were on average 2.6% from 12 measured ones, some of them on free surfaces. That failed our check, as it did no better between like cases than predicting no change. Against 10 measured levels of dangling bonds at Si and SiC under SiO₂, HSE06 was 0.58 eV off on average (28% of the gap). That failed our check, as it did no better between like cases than predicting no change. On Si its +1/0 levels were on average 0.31 eV too low (28%), and its 0/−1 levels 0.13 eV too high (12%). On SiC those of a C adatom over a second-layer C, which may not be the measured centre, were 2.01 eV too high (62%). On the hollow site, which was tried afterwards, its +1/0 level was 0.43 eV too low (13%), and its 0/−1 level 0.92 eV too high (28%). Against 46 measured levels of main-group defects in bulk crystals, placed in the middle of such stacks' channels, HSE06 gave a value for 43, and was 0.13 eV off on average (7% of the gap). That missed our marks, but beat predicting no change between like cases. Against 24 measured levels of transition metals placed likewise, HSE06 was 0.18 eV off on average (13% of the gap). That passed our check. Against 9 measured levels in insulators, which are less surely assigned, HSE06 gave a value for 7, and was 0.54 eV off on average (8% of the insulator's calculated gap), mostly too low. That missed our marks, but beat predicting no change between like cases. Against 36 measured valence offsets at insulators, HSE06 was 0.73 eV off on average (36% of their size), mostly too low. That missed our marks, but beat predicting no change between like cases. HSE06's isotropic hyperfine couplings were a median of 22% from 9 measured ones. That missed our marks, but beat predicting no change between like cases. For SiO₂ on the polar faces of 4H-SiC, the HSE06 barrier for holes from 4H-SiC into amorphous SiO₂, at its (0001) face, is 0.64 eV (23%) under the median of 4 laboratories' measurements, which span 1.1 eV. For SiO₂ on the polar faces of 4H-SiC, the HSE06 barrier for electrons from the valence edge of 4H-SiC into amorphous SiO₂, at its (0001) face, is 0.72 eV (12%) under one laboratory's measurement."], "members": [{"member": "Al in place of the C", "note": "With the passivant: In HSE06 these atoms have left their sites in the clean stack, by up to 3.8 Å: in charge +4, +3, +2 and +1, Al283. The energies and levels of such a charge include that rearrangement. With the passivant: In HSE06's charge +4, +3, +2 and +1 the substitute has changed its bonds, so that the defect left the site at which it was made. Such a charge's energies and levels include that rearrangement.", "HSE06": 3.44, "HISS": 4.03, "TASK": 3.49, "r²SCAN": 3.04}, {"member": "B in place of the C", "HSE06": 3.82, "HISS": 4.39, "TASK": 3.56, "r²SCAN": 3.37}], "agreement": {"margin": 0.05, "HISS against HSE06": {"on_each_member's_sign": {"agree": 2, "disagree": 0}, "on_each_pair's_order": {"agree": 1, "disagree": 0}, "mean_difference": 0.58, "mean_absolute_difference_as_percent_of_the_mean_size": 16.0, "mean_absolute_difference_in_changes_between_members_as_percent_of_their_mean_size": 5.3}, "TASK against HSE06": {"on_each_member's_sign": {"agree": 2, "disagree": 0}, "on_each_pair's_order": {"agree": 1, "disagree": 0}, "mean_difference": -0.105, "mean_absolute_difference_as_percent_of_the_mean_size": 4.3, "mean_absolute_difference_in_changes_between_members_as_percent_of_their_mean_size": 81.6}, "r²SCAN against HSE06": {"on_each_member's_sign": {"agree": 2, "disagree": 0}, "on_each_pair's_order": {"agree": 1, "disagree": 0}, "mean_difference": -0.425, "mean_absolute_difference_as_percent_of_the_mean_size": 11.7, "mean_absolute_difference_in_changes_between_members_as_percent_of_their_mean_size": 13.2}}}, {"quantity": "the binding energy against the free atoms or radicals, in eV, with the Fermi level at mid-gap in 4H-SiC", "methods_and_checks": ["Plane-wave PAW DFT, with waves that fade out about a cutoff of 510 eV and end at 561, the one k-point (¼, ¼, ¼) and 0.01 eV of Gaussian smearing. The meta-GGA r²SCAN and the screened hybrid HSE06 each relaxed all the atoms, at a fixed lattice. The learned potential PET-MAD proposed the forms. Each defect is in its lowest held charge, and a group such as OH is whole unless a note says otherwise. A layer's band edges are calculated apart, in the same functional on a k-mesh, and lined up by the potential at its inner atoms. They are the bulk material's, and lack a thin layer's confinement, though a monolayer's are those of the lone sheet. A crystal's have r²SCAN's shift from spin–orbit coupling, which nothing else has, and a glass's lie in the tails of its bands. Against 10 measured activation energies of H₂'s reaction with dangling bonds and of the H's loss, with zero-point terms, HSE06 was 0.35 eV off on average (16% of their size). That missed our marks, but beat predicting no change between like cases. The others' mean misses were: HISS 0.36 eV (17%), r²SCAN 0.39 eV (18%). At the Si and Ge of a channel, its barriers counted from H₂ in the gas were on average 0.33 eV too low (21%), and its energies to free an H atom 0.48 eV too high (18%). Some of the measured barriers count from H₂ dissolved in the oxide, which could move that first error by 0.1 eV (6%) either way. Those are all in Si, SiGe, SiC or SiO₂, and no other material's, passivant's or step's energy was checked. r²SCAN's anharmonic X–H stretches were on average 2.6% from 12 measured ones, some of them on free surfaces. That failed our check, as it did no better between like cases than predicting no change. Against 10 measured levels of dangling bonds at Si and SiC under SiO₂, HSE06 was 0.58 eV off on average (28% of the gap). That failed our check, as it did no better between like cases than predicting no change. On Si its +1/0 levels were on average 0.31 eV too low (28%), and its 0/−1 levels 0.13 eV too high (12%). On SiC those of a C adatom over a second-layer C, which may not be the measured centre, were 2.01 eV too high (62%). On the hollow site, which was tried afterwards, its +1/0 level was 0.43 eV too low (13%), and its 0/−1 level 0.92 eV too high (28%). Against 46 measured levels of main-group defects in bulk crystals, placed in the middle of such stacks' channels, HSE06 gave a value for 43, and was 0.13 eV off on average (7% of the gap). That missed our marks, but beat predicting no change between like cases. Against 24 measured levels of transition metals placed likewise, HSE06 was 0.18 eV off on average (13% of the gap). That passed our check. Against 9 measured levels in insulators, which are less surely assigned, HSE06 gave a value for 7, and was 0.54 eV off on average (8% of the insulator's calculated gap), mostly too low. That missed our marks, but beat predicting no change between like cases. Against 36 measured valence offsets at insulators, HSE06 was 0.73 eV off on average (36% of their size), mostly too low. That missed our marks, but beat predicting no change between like cases. HSE06's isotropic hyperfine couplings were a median of 22% from 9 measured ones. That missed our marks, but beat predicting no change between like cases. For SiO₂ on the polar faces of 4H-SiC, the HSE06 barrier for holes from 4H-SiC into amorphous SiO₂, at its (0001) face, is 0.64 eV (23%) under the median of 4 laboratories' measurements, which span 1.1 eV. For SiO₂ on the polar faces of 4H-SiC, the HSE06 barrier for electrons from the valence edge of 4H-SiC into amorphous SiO₂, at its (0001) face, is 0.72 eV (12%) under one laboratory's measurement."], "members": [{"member": "Br", "note": "The stack was built round an H atom at this site, so a larger passivant may have less room than one that was there as the insulator grew.", "HSE06": 1.39, "HISS": 1.4, "r²SCAN": 1.48}, {"member": "CH₃", "note": "The stack was built round an H atom at this site, so a larger passivant may have less room than one that was there as the insulator grew.", "HSE06": 2.35, "HISS": 2.38, "r²SCAN": 2.27}, {"member": "Cl", "note": "The stack was built round an H atom at this site, so a larger passivant may have less room than one that was there as the insulator grew.", "HSE06": 2.26, "HISS": 2.24, "r²SCAN": 2.34}, {"member": "F", "note": "The stack was built round an H atom at this site, so a larger passivant may have less room than one that was there as the insulator grew.", "HSE06": 3.81, "HISS": 3.79, "r²SCAN": 3.9}, {"member": "H", "HSE06": 4.46, "HISS": 4.48, "r²SCAN": 4.41}, {"member": "NH₂", "note": "The stack was built round an H atom at this site, so a larger passivant may have less room than one that was there as the insulator grew.", "HSE06": 2.8, "HISS": 2.81, "r²SCAN": 2.74}, {"member": "O", "note": "The stack was built round an H atom at this site, so a larger passivant may have less room than one that was there as the insulator grew. In HSE06 the passivant isn't only a cap, as it also bonds to other atoms: in charge −1, Si206. Such a charge's energies aren't those of one bond.", "HSE06": 3.76, "HISS": 3.55, "r²SCAN": 3.97}, {"member": "OH", "note": "The stack was built round an H atom at this site, so a larger passivant may have less room than one that was there as the insulator grew.", "HSE06": 3.22, "HISS": 3.18}, {"member": "S", "note": "The stack was built round an H atom at this site, so a larger passivant may have less room than one that was there as the insulator grew.", "HSE06": 2.41, "HISS": 2.31, "r²SCAN": 2.54}, {"member": "SH", "note": "The stack was built round an H atom at this site, so a larger passivant may have less room than one that was there as the insulator grew.", "HSE06": 1.68, "HISS": 1.68, "r²SCAN": 1.72}]}]}